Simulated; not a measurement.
{"formula": "Sn3O4", "space_group": "P4_2/mbc", "property": "electronic permittivity and Born charges", "method": {"name": "HSE06 perturbation theory, with the ions held, on the structure from r²SCAN", "program": "dft", "known_error": "In our tests of HSE06 on 19 crystals without moments, the electronic permittivity was typically 2% from the measured one, and at worst 35% too low."}, "notes": ["Those differ slightly, which adds to the error of any difference between the runs, and can by itself fail a check.", "The indices and the reflectance, at normal incidence, hold well below the gap and above the vibrations, and the polarisability is by Clausius and Mossotti's relation. A single permittivity is a mean over directions, and the single index and the reflectance follow from the mean electronic permittivity. The principal indices are listed lowest first, and the birefringence is their spread.", "Tensors have x along a and y in the plane of a and b, and a Born tensor is that of the atom at its site's listed position, with a row for each direction of the field. An element's sites are numbered in the structure's order.", "The structure's stability wasn't tested in HSE06.", "The values leave out spin–orbit coupling.", "The remaining notes are on the crystal's structure and ground state.", "The gap in r²SCAN is typically 20 to 30% too narrow, by our tests."], "caution": "Some of these results are doubtful; see the notes after them.", "structure": {"cell": {"a": 8.678, "c": 6.222}, "sites": [["Sn", "4d", 0, 0.5, 0.25], ["Sn", "8h", 0.1482, 0.1657, 0], ["O", "8g", 0.3314, 0.8314, 0.25], ["O", "8h", 0.1002, 0.6246, 0]], "relaxed_in": "r²SCAN", "starting_structure": "a guess, made by putting other elements into another crystal's structure, and relaxing or resizing it with learned potentials"}, "values": {"electronic_permittivity": 4.92, "refractive_index": 2.22, "principal_refractive_indices": [2.204, 2.204, 2.245], "birefringence": 0.041, "reflectance_below_the_gap": 0.143, "electronic_polarisability_Å3_per_formula_unit": 15.8, "electronic_permittivity_tensor": [[4.86, 0, 0], [0, 4.86, 0], [0, 0, 5.04]], "born_charges_e": [{"site": "Sn1", "mean": 4.13, "tensor": [[3.95, -0.21, 0], [-0.21, 3.95, 0], [0, 0, 4.48]]}, {"site": "Sn2", "mean": 2.89, "tensor": [[3.0, -0.36, 0], [-0.41, 2.98, 0], [0, 0, 2.69]]}, {"site": "O1", "mean": -2.47, "tensor": [[-2.29, -0.12, 0.86], [-0.12, -2.29, -0.86], [1.05, -1.05, -2.84]]}, {"site": "O2", "mean": -2.48, "tensor": [[-3.56, -0.2, 0], [-0.4, -1.8, 0], [0, 0, -2.09]]}]}, "ground_state": {"method": "r²SCAN", "program": "dft", "energy_above_hull_meV_per_atom": 38, "magnetic_order": "none"}, "notes_on_the_results": {"notes": ["The field's k-mesh was a little too coarse. So HSE06's response is corrected by two thirds of the change that r²SCAN shows from that mesh to a converged one, since HSE06's electronic permittivity changed by about that share in our tests. Uncorrected, the mean electronic permittivity is 4.80."]}, "run_times": {"this_property": ["HSE06 single point (28 atoms, 8 k-points): 21 s on 16 vCPUs (AMD EPYC).", "HSE06 DFPT permittivity and Born charges with their ground state (28 atoms, 8 k-points): 15 min on 16 vCPUs (AMD EPYC).", "r²SCAN DFPT permittivity and Born charges with their ground state (28 atoms, 8 k-points): 86 s on 16 vCPUs (AMD EPYC).", "r²SCAN DFPT permittivity and Born charges with their ground state (28 atoms, 45 k-points, further k-points of its own for the field's response): 41 s on 16 vCPUs (AMD EPYC).", "Together these used 4.6 vCPU-hours."]}}